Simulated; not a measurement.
{"formula": "K2CuNbS4", "space_group": "Fddd", "property": "relaxed structure and ground state", "method": {"name": "LAK", "program": "VASP 6.6.1", "in_general": "The crystal is relaxed with density functional theory in VASP, a plane-wave PAW code, using LAK, a meta-GGA functional, with spin. DFT starts from a learned potential's guess (PET-MAD or PET-OMat) where that lies near the starting structure, and from the starting structure too where the guess goes far. A few collinear magnetic orders are tried wherever a moment survives, and the relaxation keeps the starting symmetry unless such an order lowers it. All this is at 0 K, for perfectly ordered crystals, without zero-point energy, spin–orbit coupling, a Hubbard U or long-range dispersion forces. VASP gives the energies, forces and stresses, and our own optimiser moves the atoms and the cell, with the stress corrected for the finite cutoff."}, "structure": {"origin_choice": 2, "cell": {"a": 5.606, "b": 13.217, "c": 23.051}, "sites": [["K", "16g", 0.125, 0.125, 0.4463], ["Cu", "8a", 0.125, 0.125, 0.125], ["Nb", "8b", 0.125, 0.125, 0.625], ["S", "32h", 0.1157, 0.2738, 0.931]], "relaxed_in": "LAK", "starting_structure": "a measured one from the Crystallography Open Database", "before_relaxation": {"space_group": "Fddd", "origin_choice": 2, "cell": {"a": 5.585, "b": 13.132, "c": 23.126}, "sites": [["K", "16g", 0.125, 0.125, 0.4465], ["Cu", "8a", 0.125, 0.125, 0.125], ["Nb", "8b", 0.125, 0.125, 0.625], ["S", "32h", 0.1139, 0.274, 0.931]]}}, "values": {"volume_Å3_per_atom": 26.69, "density_g_per_cm3": 2.82, "formation_energy_eV_per_atom": -1.289, "band_gap_eV": 2.28, "least_direct_gap_eV": 2.42, "magnetic_order": "none"}, "measured": ["Measured at an unlisted temperature: a = 5.585 Å, b = 13.132 Å and c = 23.126 Å (Zeitschrift für Kristallographie 211, 931, 1996; COD 8103944). The relaxed volume is 0.7% larger. In the measured cell, the relaxed fractional coordinates put every atom within 0.01 Å of its measured place."], "notes_on_the_results": {"notes": ["Relaxed K₂CuNbS₄: space group Fddd, 16 atoms in the primitive cell, 26.69 Å³ per atom, 2.82 g/cm³", "Neighbours: K has 8 S at 3.40 to 3.53 Å. Cu has 4 S at 2.36 Å and 2 Nb at 2.80 Å [CuS₄ tetrahedron, angles 104 to 114°]. Nb has 4 S at 2.30 Å and 2 Cu at 2.80 Å [NbS₄ tetrahedron]. S has 1 Nb at 2.30 Å, 1 Cu at 2.36 Å (Nb–S–Cu 74°) and 4 K at 3.40 to 3.53 Å. The shortest K–Cu distance is 3.95 Å and K–Nb 3.95 Å.", "Formation energy: −1.289 eV per atom, from bcc K (space group Im-3m), fcc Cu (space group Fm-3m), bcc Nb (space group Im-3m) and orthorhombic S₈ (space group Fddd).", "Magnetism: no moments survive from a start with parallel spins.", "Band gap (LAK): 2.28 eV, indirect, from a point near k = (0.47, 0, 0) to a point near k = (0, 0, 0.67). The least direct gap is 2.42 eV, at a point near k = (0.46, 0, 0). Here k is in the reciprocal axes of the conventional cell."]}, "run_times": {"this_calculation": ["VASP, LAK single point (16 atoms, 15 k-points, spin-polarised, light settings): 4.8 min on 4 vCPUs (AMD EPYC).", "VASP, LAK single point (16 atoms, 81 k-points): 8.5 min on 16 vCPUs (Intel Xeon).", "The learned potential PET-OMat, finite-difference Hessian to precondition DFT's relaxation (16 atoms): 11 s on 4 vCPUs (Intel Xeon).", "VASP, LAK relaxation (16 atoms, 15 k-points, 3 steps): 2.6 min on 16 vCPUs (AMD EPYC).", "VASP, LAK single point with band energies (16 atoms, 20 k-points, bands at 96 k-points): 16 min on 16 vCPUs (Intel Xeon).", "Together these used 7.6 vCPU-hours."]}}